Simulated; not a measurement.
{"formula": "BiSn5Te4", "space_group": "I4/mmm", "property": "electric field gradients and quadrupole couplings", "method": {"name": "r²SCAN+rVV10", "program": "dft", "known_error": "In our tests on 74 crystals, 83 quadrupole couplings of various elements lay typically 10% from the measured ones, and within 25% four times in five, though small ones can be far off."}, "notes": ["The gradients are for atoms at rest. Vzz is the tensor's principal value of largest size. A coupling is the size of eQVzz/h, for the isotope's tabulated quadrupole moment Q (Stone, IAEA, INDC(NDS)-0833, 2021, and for Bi arXiv:2503.19488). A site's number counts its element's sites in the structure's order. The gradients are calculated with harder PAW data than usual, which can change the gradients at elements other than Bi by about a tenth.", "Spin–orbit coupling is left out, which can move the gradients at and beside Bi, Sn and Te. In our tests it moved some heavy elements' by next to nothing, and Bi's in Bi₂Se₃ by over half."], "caution": "Some of these results are doubtful; see the notes after them.", "values": {"sites": {"Bi": {"Vzz_1e21_V_per_m2": -33.7, "asymmetry": 0.0, "Vzz_axis": "along c (towards a neighbouring Sn)", "isotope": "209Bi", "quadrupole_coupling_size_MHz": 343, "highest_NQR_line_MHz": 57.2}, "Sn1": {"Vzz_1e21_V_per_m2": 17.4, "asymmetry": 0.0}, "Sn2": {"Vzz_1e21_V_per_m2": -6.77, "asymmetry": 0.0}, "Sn3": {"Vzz_1e21_V_per_m2": -0.4, "asymmetry": 0.0}, "Te1": {"Vzz_1e21_V_per_m2": null}, "Te2": {"Vzz_1e21_V_per_m2": -3.51, "asymmetry": 0.0}}}, "structure": {"cell": {"a": 4.445, "c": 31.797}, "sites": [["Bi", "2a", 0, 0, 0], ["Sn", "2b", 0, 0, 0.5], ["Sn", "4e", 0, 0, 0.0999], ["Sn", "4e", 0, 0, 0.2995], ["Te", "4e", 0, 0, 0.2003], ["Te", "4e", 0, 0, 0.4002]], "relaxed_in": "r²SCAN+rVV10", "starting_structure": "a calculated one from the Alexandria database"}, "ground_state": {"method": "r²SCAN+rVV10", "program": "dft", "energy_above_hull_meV_per_atom": 28, "magnetic_order": "none"}, "notes_on_the_results": {"notes": ["In 10²¹ V/m², Vzz comes out as +0.65 (asymmetry 0.00) at Te1. That isn't given as a value, since it changes much with the k-points.", "By Löwdin's projections, Bi's p orbital along the axis of Vzz holds 1.18 electrons, and the two across it 1.04 each on average. These counts move charge from anions to cations, so they compare only between sites with like neighbours, and to about 0.03 electron. In our tests an imbalance of under 0.2 electron followed the gradient poorly.", "At Sn1, Sn2, Sn3 and Te2, a coarser mesh of k-points may change the gradient by up to a quarter, or by 0.04 × 10²¹ V/m² where it is small."]}, "run_times": {"this_property": ["r²SCAN+rVV10 single point with electric field gradients, 2 runs (10 atoms, 800 eV cutoff): 28 s (675 k-points) and 83 s (1,323 k-points) on 16 vCPUs.", "r²SCAN+rVV10 single point (10 atoms, 288 k-points): 53 s on 4 vCPUs (Intel Xeon).", "Together these used 33 vCPU-minutes."]}}